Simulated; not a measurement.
{"fragment": "Cp", "formula": "C5H5", "covered_by": "O*, 9 in the cell, or 7.8 a nm²", "abbreviations": {"Cp": "cyclopentadienyl, C5H5"}, "face": "NiSi₂(111)", "about": "Part of a network of reactions for the thermal atomic layer deposition of NiSi2 on itself. The slab was cut from the crystal at rev-vdW-DF2's lattice (a = 5.437 Å), and is 10.9 Å thick, with its lowest 50% of atoms held and Si outermost. In rev-vdW-DF2 it had the lowest surface energy of 18 endings of 9 low-index faces that aren't polar, each in its smallest cell, at chemical potentials midway between those of the film's equilibria with its two neighbouring solids. In rev-vdW-DF2's tests of this slab with Cl, CO and an adatom, a finer k-mesh than the energies' moved an energy of adsorption by up to 0.02 eV (2.5%), a wider cell (where the site was the same) by 0.009 eV (1.1%), and more held layers by 0.01 eV (1.2%), where the percentages are of those energies' mean size.", "method": "Plane-wave PAW DFT in our DFT code. rev-vdW-DF2 made the structures and vibrations, from starts that learned potentials proposed, and r²SCAN+rVV10, optB88-vdW and RPBE are single points on those structures. optB88-vdW is close kin to rev-vdW-DF2, so their agreement shows little. RPBE has no dispersion, so it binds large fragments too weakly, to the slab and to each other. A star marks what is adsorbed. Energies are electronic, with no zero-point energy unless they say so. PET-MAD ran with D3 dispersion. The slab is Ni36Si72, with its lowest 54 atoms held, in a cell of 1.15 nm² by 27.5 Å, with a dipole correction. Its k-mesh is 2×2 shifted for structures and 3×3 shifted for energies, which are extrapolated from a Gaussian smearing of 0.2 eV. Each energy had a search for lower electronic states. rev-vdW-DF2's also tested for a magnet, and the other methods have spin only where it found one. In a bond or a structure the slab's atoms are marked (s) and the layer's (l), and z is from the slab's highest atom under the layer alone. Atoms count as bonded within 1.22 times the sum of their covalent radii plus 0.1 Å, and hollows of different stacking aren't told apart. Wavenumbers are with the slab held still, so by the reduced mass the stretch of a bond to one of its atoms is too low, by up to about half where that atom is much the lighter. The layer is held still too, so the stretch of a heavy atom's bond to one of its light atoms can be several times too low. The layer's copies are spectators, and whatever the equation names is added to them. Every structure has that same count, which stay whole on the slab but are arranged anew, and its energy is taken against the layer alone, as its own search arranged it, which needn't be the lowest way. What is added can squeeze the spectators into the rest of a small cell, which can cost more than on a wide face at this coverage. Only a metal atom that is added, bare or in a complex, may bond to spectators, and not if one of its ligands is their like. Any other bond to one counts as another species, and so as another step. Whether such a layer would form, or last at a process's temperature, isn't tested here.", "the_layer_alone_in_rev-vdW-DF2": {"copies_by_their_bonds": {"O to 1 Ni and 1 Si": 5, "O to 2 Si": 3, "O to 1 Ni and 2 Si": 1}, "copies_under_a_slab_atom": 1, "it_rebuilds_the_face": "It moves atoms of the slab by up to about 1.8 Å."}, "known_errors": ["Against 9 binding energies of H, O and small molecules on Ru, Rh and Ir, derived from measurements, the mean absolute error was 0.33 eV (29% of the mean size) in rev-vdW-DF2, 0.49 (43%) in r²SCAN+rVV10, 0.33 (29%) in optB88-vdW and 0.29 (25%) in RPBE. In rev-vdW-DF2, all of them were too strong. RPBE's error is mostly that of NH₃ and two alkanes, which it binds too weakly or not at all. In rev-vdW-DF2, 7 differences between them of over 0.2 eV (0.61 on average) were 25% off, and 100% had the right sign. So rev-vdW-DF2 missed our pass mark (0.2 eV and 25%, with differences under 50% off and 85% right in sign). Trends between faces are barely tested. No measured case had a halogen, a precursor or a large ligand, or was on Mo or a compound.", "That check is of clean faces. Among spectators only two values were checked, water's binding among O on Ru and CO's barrier to burning among O on Rh (with 0.44 of a layer, against the measured 0.5), and the mean absolute error was 0.18 eV (20% of the mean size) in rev-vdW-DF2, 0.33 (37%) in r²SCAN+rVV10, 0.18 (21%) in optB88-vdW and 0.27 (30%) in RPBE. These are too few for a pass.", "A lower arrangement may exist. A fragment that is no step's reactant has seldom had such a start.", "Of 161 random states and tops on covered faces, a search twice as long from another seed found one lower by over 0.1 eV for 29 (18%), by 1.12 eV at most, and only a higher one for 25. It found one for 1 of the 2 that had none.", "In 14 random cases with no spin in the narrower cells, VASP's r²SCAN+rVV10 gave the saddles' heights over their two ends within 0.008 eV of this program's on average (1.0% of their mean size), and 0.04 eV at worst."], "search": "The learned potential PET-MAD relaxed 121 starts, and then 64 changes to the lowest. Some were set aside, as one of the slab's atoms left its site (32 starts); it bonded to a spectator (7 starts). Another learned potential relaxed the lowest again. DFT relaxed 2 of the proposed structures.", "reaction": "5 CH4(g) → (Cp)* + 7.5 H2(g)", "its_energy_eV": {"covered": {"r²SCAN+rVV10": 5.6, "optB88-vdW": 5.14, "RPBE": 6.89, "signs": "agree"}, "clean": {"rev-vdW-DF2": 5.19, "r²SCAN+rVV10": 5.86, "optB88-vdW": 5.1, "RPBE": 6.52}}, "rise_from_the_clean_face_eV": {"r²SCAN+rVV10": -0.26, "optB88-vdW": 0.04, "RPBE": 0.37, "signs": "differ"}, "in_rev-vdW-DF2": {"bonded": "C to 1 Si (×2); C to 1 Ni", "bonded_on_the_clean_face": "C to 1 Si", "bonds_to_the_slab_Å": {"C1–Si(s)": [1.94], "C3–Ni(s)": [2.11], "C5–Si(s)": [1.98]}, "own_bonds_Å": {"C1–C3": 1.54, "C3–C5": 1.52, "C5–C7": 1.48, "C1–C9": 1.49, "C7–C9": 1.35}, "bader_charge_e": -0.97, "bader_charges_e": {"C1": -0.56, "C3": -0.19, "C5": -0.52, "C7": -0.02, "C9": -0.04}, "work_function_eV": {"the_layer_alone": 5.82, "with_it": 5.3}, "to_the_nearest_spectators_Å": ["H4–O(l) 2.01", "H10–O(l) 2.72", "C7–O(l) 2.86"], "structure_Å": "C1 0.00 0.00 0.75; H2 0.74 0.51 1.39; C3 -1.22 0.87 0.40; H4 -1.22 1.83 0.91; C5 -2.46 0.05 0.71; H6 -3.26 0.59 1.24; C7 -1.94 -1.18 1.35; H8 -2.59 -1.95 1.76; C9 -0.59 -1.23 1.35; H10 0.02 -2.04 1.73; Si(s) 0.81 -0.21 -1.00; Ni(s) -1.13 1.06 -1.70; Si(s) -3.11 -0.22 -1.15; O(l) -1.09 3.80 0.52; O(l) 2.06 -2.63 0.03; O(l) -2.44 -3.71 0.13"}, "doubts": ["Some of these results are doubtful; see the notes after them."], "notes_on_the_results": {"doubts": ["(Cp)*, with the layer, moves an atom of the slab by about 2.2 Å, so it doesn't simply lie on the face as that was cut."]}, "run_times": ["a search for a fragment's layers with the learned potential PET-MAD (126 atoms): 10,019 s on 16 vCPUs (AMD EPYC).", "anneals by molecular dynamics, and relaxations with a learned potential, and not DFT (117 atoms): 36 s on one shared H100.", "relaxations with a learned potential, and not DFT, 2 runs (117 to 127 atoms): 1 to 2 s each on one shared H100.", "rev-vdW-DF2 relaxation of a slab in our DFT code, 7 runs (117 to 127 atoms): 93 to 184 s each on 16 vCPUs (AMD EPYC, Intel Xeon).", "rev-vdW-DF2 single point on a slab in our DFT code, with a search for lower electronic states, 5 runs (117 to 127 atoms): 32 to 528 s each on 16 vCPUs (AMD EPYC, Intel Xeon).", "a search for a fragment's poses with the learned potential PET-MAD (118 atoms): 851 s on 16 vCPUs (AMD EPYC).", "a search for a fragment's poses among spectators with the learned potential PET-MAD (127 atoms): 1,420 s on 16 vCPUs (Intel Xeon).", "r²SCAN+rVV10 single point on a slab in our DFT code, with a search for lower electronic states, 3 runs (117 to 127 atoms): 219 to 422 s each on 16 vCPUs (AMD EPYC, Intel Xeon).", "optB88-vdW single point on a slab in our DFT code, with a search for lower electronic states, 3 runs (117 to 127 atoms): 74 to 230 s each on 16 vCPUs (AMD EPYC, Intel Xeon).", "RPBE single point on a slab in our DFT code, with a search for lower electronic states, 3 runs (117 to 127 atoms): 55 to 73 s each on 16 vCPUs (AMD EPYC, Intel Xeon).", "rev-vdW-DF2 force constants of an adsorbate by finite differences in our DFT code, 2 runs (127 atoms): 513 to 808 s each on 16 vCPUs (AMD EPYC, Intel Xeon)."]}